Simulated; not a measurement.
{"formula": "MgSn2Sb2", "space_group": "Cmc2_1", "property": "Mössbauer parameters", "of": {"nucleus": "119Sn"}, "method": {"name": "r²SCAN+rVV10", "program": "dft", "known_error": "In our tests its isomer shifts missed 27 measured ones by 0.12 mm/s on average, and its splittings were typically a quarter off, and too large for tin(II)."}, "notes": ["The parameters are for atoms at rest. Velocities are for the γ ray of 23.87 keV. The splitting has the sign of eQVzz, for the excited level's tabulated quadrupole moment Q of −132 mb (Stone, IAEA, INDC(NDS)-0833, 2021). A site's number counts its element's sites in the structure's order.", "The isomer shift is against CaSnO₃ or SnO₂, from the density at the nucleus by a straight line that is fitted to the measured shifts of 27 sites. How well it ranks similar crystals hasn't been tested.", "Spin–orbit coupling is left out, which can move the gradients at and beside Sn and Sb. In our tests it moved some heavy elements' by next to nothing, and Bi's in Bi₂Se₃ by over half."], "values": {"sites": {"Sn1": {"isomer_shift_mm_per_s": 3.22, "quadrupole_splitting_mm_per_s": 0.42, "Vzz_1e21_V_per_m2": -4.9, "asymmetry": 0.52, "Vzz_axis": "at 15° to its shortest bond (to Sb)"}, "Sn2": {"isomer_shift_mm_per_s": 3.1, "quadrupole_splitting_mm_per_s": 0.32, "Vzz_1e21_V_per_m2": -3.86, "asymmetry": 0.05, "Vzz_axis": "towards a neighbouring Sb"}}, "mean_isomer_shift_mm_per_s": 3.16}, "structure": {"cell": {"a": 4.639, "b": 17.506, "c": 7.01}, "sites": [["Mg", "4a", 0, 0.0947, 0], ["Sn", "4a", 0, 0.3078, 0.1719], ["Sn", "4a", 0, 0.4712, 0.803], ["Sb", "4a", 0, 0.0714, 0.5908], ["Sb", "4a", 0, 0.3151, 0.6052]], "relaxed_in": "r²SCAN+rVV10", "starting_structure": "a calculated one from the Open Quantum Materials Database"}, "ground_state": {"method": "r²SCAN+rVV10", "program": "dft", "energy_above_hull_meV_per_atom": 140, "magnetic_order": "none"}, "notes_on_the_results": {"notes": ["By Löwdin's projections, Sn1's valence shell holds 1.81 s and 2.15 p electrons, of which the p orbital along the axis of Vzz holds 0.74 electrons, and the two across it 0.71 each on average; Sn2's valence shell holds 1.81 s and 2.36 p electrons, of which the p orbital along the axis of Vzz holds 0.84 electrons, and the two across it 0.76 each on average. These counts move charge from anions to cations, so they compare only between sites with like neighbours, and to about 0.03 electron. In our tests an imbalance of under 0.2 electron followed the gradient poorly. In a few test crystals an s electron was worth about +3.6 mm/s of shift, and a p electron −0.4."]}, "run_times": {"this_property": ["r²SCAN+rVV10 single point with electric field gradients, 2 runs (10 atoms): 25 s (756 k-points) and 42 s (1,512 k-points) on 16 vCPUs (AMD EPYC).", "r²SCAN+rVV10 single point (10 atoms, 360 k-points): 27 s on 16 vCPUs (AMD EPYC).", "Together these used 25 vCPU-minutes."]}}